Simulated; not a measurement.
{"formula": "Nb4Ga2CN", "space_group": "P-3m1", "property": "optical response and colour of a metal", "method": {"name": "r²SCAN", "program": "dft", "known_error": "In our tests on 21 metals, its reflectance near 633 nm missed the measured one by 4 percentage points in the median, but by 19 to 28 in copper, TiN and AuAl₂, and in an earlier test by 38 in VN."}, "notes": ["The spectrum is that of independent particles, without local fields or spin–orbit coupling. The free electrons' damping isn't calculated, but taken as 0.1 eV. The transitions between bands are smeared by 0.1 eV, and their lifetimes, which would smooth peaks and dips, are left out.", "A reflectance is a flat surface's at normal incidence, and the colour is that of its mirror reflection in daylight. They and ε are means over polarisations. The film is free-standing and has that mean ε, and the sunlight is AM1.5G. The sphere is far smaller than the wavelength, and a value for a range is a mean over photon energy. The dip is the lowest clear local minimum from 390 to 750 nm, and its place is only rough.", "The lowest plasmon is taken as the first energy at which ε₁ rises through zero with an ε₂ under 2, or under 5 if that zero is sharp. The strongest peak of energy loss can lie far higher. Over 8 eV ε₁ often grazes zero, so the plasmon can be many eV wide, and another zero could have counted. Its energy hasn't been tested against measurement."], "structure": {"cell": {"a": 3.056, "c": 13.979}, "sites": [["Nb", "2d", "1/3", "2/3", 0.0901], ["Nb", "2d", "1/3", "2/3", 0.4046], ["Ga", "2d", "1/3", "2/3", 0.7516], ["C", "1a", 0, 0, 0], ["N", "1b", 0, 0, 0.5]], "relaxed_in": "r²SCAN", "starting_structure": "a calculated one from the Open Quantum Materials Database"}, "values": {"unscreened_plasma_energy_of_free_electrons_eV": 3.55, "least_unscreened_plasma_energy_over_polarisations_eV": 1.6, "polarisation_of_plasmon_and_onset": "across c", "lowest_plasmon_eV": 17.91, "interband_onset_eV": null, "reflectance_percent": {"450 nm": 53, "550 nm": 51, "633 nm": 53, "650 nm": 54}, "permittivity_at_633_nm": {"ε1": 4.1, "ε2": 22}, "dip_in_reflectance": {"wavelength_nm": 500, "reflectance_percent": 49}, "interband_ε2": {"0.5 eV": 40, "0.75 eV": 30, "1 eV": 34, "1.25 eV": 27, "1.5 eV": 27, "2 eV": 22, "3 eV": 19, "5 eV": 12}, "colour_CIELAB": {"L*": 77, "a*": 3, "b*": -1, "C*": 3}, "sunlight_absorbed_by_an_opaque_piece_percent": 45, "daylight_through_a_10_nm_film_percent": 22, "width_of_hyperbolic_range_eV": 0.0, "absorption_of_a_small_sphere_in_water_um2_per_um3": {"400 to 700 nm": 11, "700 to 1350 nm": 4.2}, "mean_interband_ε2_from_800_to_2500_nm": 31}, "ground_state": {"method": "r²SCAN", "program": "dft", "energy_above_hull_meV_per_atom": 58, "magnetic_order": "none"}, "notes_on_the_results": {"notes": ["The free electrons' plasma energy is 3.55 eV (4.2 across c and 1.6 along c). The plasmon is given for light polarised across c, where the crystal conducts best. That polarisation's ε₁ first rises through zero at 0.80 eV, but with an ε₂ of 35 that is too damped to count as a plasmon. The lowest zero that is sharp, or has little loss, is the plasmon at 17.91 eV.", "Up to 8 eV, the mean ε₂ of the transitions between bands has a local peak of 13 at 6.1 eV. For light polarised across c, the ε₂ of the transitions between bands is already over 1 at 0.3 eV, the lowest energy that is looked at, so no onset is given. A clear window, in which it stays under 1 just above the plasmon, is looked for only where the plasmon lies under 5 eV.", "At 633 nm, depending on the polarisation, it reflects 56% across c and 49% along c, a contrast of 7 points.", "The absorption of a small sphere of it in water has no strong, clear peak between 0.5 and 5 eV, but rises to 37 μm² per μm³ by 5 eV. The sphere's plasmon needs ε₁ near −3.5 and a small ε₂.", "From 2.83 eV to 4.20 eV, ε₁ is negative for one polarisation and positive for another, and that is the widest of several such stretches. But to count as hyperbolic it has to be larger in size than ε₂ in both, and no such range is 0.05 eV wide. Within that stretch it comes nearest at 3.86 eV, where ε is −2.3 + 11i across c and 2.5 + 12i along c."]}, "run_times": {"this_property": ["r²SCAN single point with independent-particle optics (8 atoms, 784 k-points, 101 bands, k·p interpolation between the k-points): 60 s on 4 vCPUs (AMD EPYC)."]}}